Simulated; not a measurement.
{"material": "amorphous SiO₂/largely crystalline HfO₂ with an oxide layer of 75% Dy and 25% Sr", "family": "dipole layers between amorphous silica and largely crystalline hafnia", "design": {"dopant": "Dy", "codopant": "Sr", "share": 25}, "added_cations_1e14_per_cm2": {"Dy": 5.44, "Sr": 1.81}, "method": "Learned potentials made this structure. NEP89 quenched the two films, and PET-MAD relaxed them, and then, with every mass set to 25 u, melted the middle of the stack at 5000 K, held it at 3200 K for 4.5 ps, cooled it to 1400 K in 9 ps and then to 100 K, and relaxed it. r²SCAN in our DFT code at 500 eV (PAW, Γ point, dipole correction) then relaxed it for up to 12 steps, towards 0.12 eV/Å. Atoms tagged 0 stayed where the potentials put them, and those tagged 2 moved as one body. The undoped stacks' and crystalline oxides' values were calculated beforehand in our DFT code, with the same PAW files. A threshold shift is the vacuum step of a blank, which is the same stack with a layer of HfO₂, less this stack's. The learned potential is poor for open 4f shells, so it melted Y in place of Dy, and only the DFT relaxation tells the two apart. There Dy is trivalent, with its 4f electrons held in the core, so their levels are left out of the gap.", "check_against_measurements": "This method missed its check: for six elements, differences between mean shifts were 0.32 V off, where 0.25 was allowed and predicting no change gives 0.44. That supports a large change's direction, and not its size. The other quantities are unchecked. Measured with Dy alone, in other stacks: about −0.25 V from a 1 nm cap, of which an unknown share reached the interface (Van Elshocht et al., Journal of Vacuum Science and Technology B 27, 209, 2009). Measured with Sr alone, in other stacks: the most negative of five caps of unknown dose (Kirsch et al., Applied Physics Letters, 2008), whose shifts were 0.25 to 0.6 V in size (Sivasubramani et al., VLSI Symposium 2007).", "limits": "There is no silicon channel, gate metal or fixed charge, and the layer was put at the interface by hand. The potentials have no explicit long-range electrostatics. PET-MAD's energies favour large dipoles more than r²SCAN's do, so it probably exaggerates differences between layers. The slab's free faces can set its gap. The melt's height is fixed by an assumed volume for each oxide, which the added thickness mostly repeats.", "note": "This is one small glass. Its step scatters from glass to glass by 0.6 to 1.2 V, depending on the layer, so only the mean of many is a prediction. A state's shares are as our DFT code divides it among the atoms, and another division would give other shares.", "caution": "Some of these results are doubtful; see the notes after them.", "zero_of_the_shifts": "The blank only adds HfO₂ to HfO₂, which should shift nothing, yet its vacuum step lies 0.26 ± 0.05 V from that of the stack with no layer, for an unknown cause. So the zero of these shifts is unsure by about that much, and those from the blank were mostly more negative than the measured ones.", "threshold_shift_of_all_cells_V": {"mean": -0.654, "standard_error": 0.077, "cells": 128, "mean_from_the_stack_with_no_layer": -0.39}, "r2SCAN": {"vacuum_step_hafnia_less_silica_eV": -0.499, "slab_gap_eV": 3.806, "highest_filled_state_shares": {"Si": 0.01, "O": 0.94, "Hf": 0.02, "Dy": 0.02, "Sr": 0.01}, "lowest_empty_state_shares": {"Si": 0.28, "O": 0.68, "Hf": 0.01, "Dy": 0.02, "Sr": 0.02}, "threshold_shift_V": -0.742, "largest_force_left_eV_per_angstrom": 0.105, "dopants": {"Dy": {"effective_coordination_number": 5.27, "oxygen_bond_angstrom": 2.263, "share_of_its_oxygens_on_Si": 0.52, "share_of_its_oxygens_on_Hf": 0.43}, "Sr": {"effective_coordination_number": 5.75, "oxygen_bond_angstrom": 2.599, "share_of_its_oxygens_on_Si": 0.64, "share_of_its_oxygens_on_Hf": 0.36}}, "Si_O_Si_bridges": 41, "oxygens_on_one_Si": 14, "O_O_bonds": 0}, "structure_from_the_learned_potentials": {"cell_angstrom": [10.5, 10.5, 29.0], "elements": "Si Si O O O O Si Si O Si Si Si O O Si O O O O O Si Si Si O Si Si O O Si Si O Si O O O O O Si Si O O O O O O O O O O O Si O Si O O O Si O O O Si O O O O O O O O Si Si O O O O O Hf Hf Hf O O O Hf O O O O O Hf O Hf O Hf O O O O Hf O O Hf O Hf Hf Hf O O Hf Hf O Hf O O O O O Hf O O O O O Hf Hf Hf O Hf O Hf O O O O O O Hf O O O O O Hf O Hf O Dy O Sr O Dy Dy O O Sr O O O Dy Dy O Dy O O", "tags": "1110111010001000001010101001111100010000111001100100101001011110011001011121111112121222212121211222122211121122221211122121211222111122222211211111111111111111111", "positions_angstrom": [[0.269, 0.592, 11.022], [8.169, 1.026, 9.146], [1.58, 6.177, 9.861], [2.651, 1.291, 7.175], [3.706, 9.039, 16.845], [2.898, 6.196, 16.31], [9.139, 9.886, 13.37], [8.625, 1.405, 6.065], [7.015, 6.388, 12.374], [2.862, 2.906, 7.105], [1.826, 6.92, 8.458], [10.411, 3.842, 6.015], [1.987, 6.385, 12.429], [6.499, 3.457, 7.338], [7.624, 4.631, 7.382], [4.256, 3.054, 6.184], [7.015, 5.874, 6.559], [8.949, 10.359, 5.643], [9.87, 9.36, 14.723], [7.37, 8.236, 5.517], [4.583, 8.832, 15.464], [3.783, 0.12, 7.212], [3.911, 4.14, 9.975], [3.461, 9.398, 6.181], [7.159, 7.914, 11.766], [7.291, 8.768, 8.723], [8.755, 1.414, 7.708], [6.352, 4.002, 13.735], [1.583, 3.051, 14.901], [7.123, 3.866, 10.009], [8.854, 4.893, 13.651], [2.675, 6.66, 11.028], [2.096, 7.242, 5.312], [6.136, 8.044, 7.833], [7.091, 1.838, 5.579], [3.461, 0.87, 11.881], [9.135, 4.276, 6.928], [0.604, 6.722, 5.799], [6.324, 7.329, 6.369], [3.176, 3.6, 8.564], [3.39, 8.325, 14.367], [0.928, 2.025, 11.545], [7.457, 2.314, 9.75], [7.843, 4.937, 8.946], [9.776, 2.42, 5.433], [7.573, 8.004, 10.149], [1.505, 8.498, 8.733], [1.421, 3.504, 6.598], [3.222, 7.095, 7.635], [7.817, 4.157, 11.437], [3.409, 7.758, 6.156], [8.639, 8.682, 7.764], [7.423, 4.868, 12.888], [4.869, 7.239, 5.648], [3.042, 8.302, 10.797], [10.0, 7.893, 5.534], [8.78, 8.806, 6.115], [1.543, 10.484, 10.232], [7.026, 10.352, 8.971], [5.5, 3.883, 9.975], [2.551, 2.142, 12.042], [5.787, 8.688, 11.876], [3.074, 3.405, 11.154], [5.224, 0.85, 6.988], [3.758, 9.966, 8.673], [2.379, 2.733, 16.245], [3.889, 5.724, 10.458], [0.204, 5.249, 5.178], [0.657, 6.54, 7.416], [2.519, 9.384, 9.599], [5.748, 2.313, 6.466], [9.465, 0.722, 10.084], [3.419, 4.265, 18.173], [6.372, 7.839, 18.291], [7.94, 2.574, 23.816], [8.68, 1.151, 18.477], [7.566, 6.045, 18.496], [4.808, 4.334, 19.702], [5.034, 7.86, 19.753], [6.233, 9.62, 20.222], [3.32, 0.941, 18.208], [2.69, 6.079, 23.81], [10.229, 7.825, 19.582], [10.381, 2.577, 23.759], [6.143, 0.723, 18.225], [7.942, 6.073, 23.811], [2.683, 9.578, 23.813], [10.335, 7.83, 21.802], [9.086, 7.826, 23.389], [1.265, 7.845, 18.147], [6.499, 9.574, 22.289], [0.731, 2.554, 19.923], [9.087, 0.823, 23.391], [1.034, 6.032, 20.087], [7.612, 4.32, 21.999], [5.074, 10.261, 14.7], [6.221, 6.061, 20.218], [3.833, 0.825, 23.389], [5.085, 0.824, 21.804], [7.614, 0.822, 22.003], [10.231, 0.665, 19.633], [5.086, 7.823, 21.802], [3.833, 7.827, 23.386], [3.836, 4.326, 23.39], [7.525, 9.656, 18.49], [0.758, 0.5, 17.837], [5.652, 2.694, 16.436], [1.25, 6.079, 22.283], [2.222, 5.971, 18.113], [6.098, 4.541, 18.19], [6.5, 6.073, 22.288], [7.613, 7.825, 22.001], [5.085, 4.324, 21.806], [10.337, 0.825, 21.803], [1.064, 9.597, 20.093], [10.382, 6.078, 23.756], [2.283, 2.641, 18.255], [3.622, 2.617, 19.971], [0.79, 4.441, 17.941], [2.363, 7.829, 21.994], [2.364, 0.828, 21.997], [3.743, 9.437, 19.679], [6.498, 2.571, 22.289], [7.048, 2.615, 17.873], [1.247, 9.578, 22.284], [7.732, 5.767, 16.481], [4.795, 0.88, 19.684], [10.377, 9.578, 23.758], [1.25, 2.577, 22.286], [2.688, 2.578, 23.814], [10.188, 6.641, 15.583], [1.168, 4.608, 14.575], [9.033, 6.146, 19.93], [6.181, 2.624, 20.043], [5.124, 9.574, 23.756], [9.086, 4.322, 23.386], [5.13, 2.574, 23.762], [5.132, 6.078, 23.762], [7.935, 9.574, 23.821], [2.364, 4.327, 21.999], [3.752, 6.355, 19.42], [10.181, 4.453, 19.664], [10.336, 4.323, 21.8], [2.376, 9.63, 18.206], [5.803, 7.77, 15.502], [9.526, 4.552, 15.769], [2.46, 2.602, 13.585], [0.224, 4.472, 12.22], [8.231, 0.647, 13.812], [1.637, 6.845, 14.722], [9.556, 0.756, 16.093], [8.601, 4.052, 18.514], [9.034, 9.512, 19.889], [5.238, 5.172, 15.896], [8.303, 8.608, 12.736], [10.348, 10.224, 12.297], [8.865, 7.792, 18.022], [8.29, 7.829, 15.743], [6.469, 1.799, 14.738], [7.906, 9.853, 16.557], [4.164, 9.564, 12.758], [8.176, 2.489, 16.131], [0.118, 2.376, 14.988]]}, "structure_after_r2SCAN": {"cell_angstrom": [10.5, 10.5, 29.0], "elements": "Si Si O O O O Si Si O Si Si Si O O Si O O O O O Si Si Si O Si Si O O Si Si O Si O O O O O Si Si O O O O O O O O O O O Si O Si O O O Si O O O Si O O O O O O O O Si Si O O O O O Hf Hf Hf O O O Hf O O O O O Hf O Hf O Hf O O O O Hf O O Hf O Hf Hf Hf O O Hf Hf O Hf O O O O O Hf O O O O O Hf Hf Hf O Hf O Hf O O O O O O Hf O O O O O Hf O Hf O Dy O Sr O Dy Dy O O Sr O O O Dy Dy O Dy O O", "tags": "1110111010001000001010101001111100010000111001100100101001011110011001011121111112121222212121211222122211121122221211122121211222111122222211211111111111111111111", "positions_angstrom": [[0.305, 0.679, 10.913], [8.15, 1.04, 9.146], [1.626, 6.203, 9.873], [2.651, 1.291, 7.175], [3.844, 9.324, 16.673], [3.018, 6.507, 16.11], [9.248, 10.087, 13.264], [8.625, 1.405, 6.065], [7.093, 6.534, 12.358], [2.862, 2.906, 7.105], [1.826, 6.92, 8.458], [10.411, 3.842, 6.015], [2.14, 6.476, 12.388], [6.499, 3.457, 7.338], [7.624, 4.631, 7.382], [4.256, 3.054, 6.184], [7.015, 5.874, 6.559], [8.949, 10.359, 5.643], [9.978, 9.642, 14.637], [7.37, 8.236, 5.517], [4.674, 9.096, 15.275], [3.783, 0.12, 7.212], [3.929, 4.237, 9.923], [3.461, 9.398, 6.181], [7.247, 8.047, 11.748], [7.291, 8.768, 8.723], [8.755, 1.414, 7.708], [6.401, 4.168, 13.655], [1.656, 3.317, 14.79], [7.118, 3.886, 10.012], [8.943, 5.024, 13.551], [2.776, 6.742, 10.977], [2.096, 7.242, 5.312], [6.136, 8.044, 7.833], [7.091, 1.838, 5.579], [3.479, 1.074, 11.691], [9.135, 4.276, 6.928], [0.604, 6.722, 5.799], [6.324, 7.329, 6.369], [3.176, 3.6, 8.564], [3.449, 8.622, 14.199], [0.927, 2.141, 11.371], [7.44, 2.329, 9.754], [7.843, 4.937, 8.946], [9.776, 2.42, 5.433], [7.663, 8.032, 10.132], [1.489, 8.499, 8.711], [1.421, 3.504, 6.598], [3.222, 7.095, 7.635], [7.825, 4.241, 11.402], [3.409, 7.758, 6.156], [8.639, 8.682, 7.764], [7.501, 5.006, 12.832], [4.869, 7.239, 5.648], [3.068, 8.389, 10.75], [10.0, 7.893, 5.534], [8.78, 8.806, 6.115], [1.546, 10.577, 10.081], [7.026, 10.352, 8.971], [5.495, 3.893, 9.965], [2.526, 2.301, 11.906], [5.902, 8.868, 11.78], [3.015, 3.634, 11.109], [5.224, 0.85, 6.988], [3.758, 9.966, 8.673], [2.555, 3.031, 16.063], [3.981, 5.844, 10.326], [0.204, 5.249, 5.178], [0.657, 6.54, 7.416], [2.496, 9.414, 9.553], [5.748, 2.313, 6.466], [9.448, 0.731, 10.056], [3.532, 4.598, 17.974], [6.493, 8.163, 18.051], [8.068, 2.91, 23.575], [8.805, 1.464, 18.255], [7.678, 6.375, 18.27], [4.932, 4.674, 19.477], [5.155, 8.192, 19.517], [6.361, 9.943, 19.982], [3.444, 1.253, 17.999], [2.818, 6.415, 23.569], [10.35, 8.147, 19.337], [10.509, 2.913, 23.518], [6.266, 1.038, 18.014], [8.07, 6.409, 23.57], [2.811, 9.914, 23.573], [10.463, 8.166, 21.561], [9.214, 8.162, 23.148], [1.391, 8.173, 17.916], [6.627, 9.91, 22.048], [0.858, 2.885, 19.694], [9.215, 1.159, 23.15], [1.155, 6.357, 19.844], [7.74, 4.657, 21.758], [5.153, 10.524, 14.498], [6.352, 6.399, 19.978], [3.961, 1.161, 23.148], [5.213, 1.16, 21.563], [7.742, 1.158, 21.762], [10.357, 0.988, 19.409], [5.214, 8.159, 21.561], [3.961, 8.163, 23.145], [3.964, 4.662, 23.15], [7.637, 9.971, 18.264], [0.877, 0.827, 17.62], [5.735, 2.976, 16.279], [1.378, 6.415, 22.042], [2.348, 6.296, 17.911], [6.22, 4.868, 17.974], [6.628, 6.409, 22.047], [7.741, 8.161, 21.76], [5.213, 4.66, 21.565], [10.465, 1.161, 21.562], [1.193, 9.93, 19.858], [10.51, 6.414, 23.515], [2.418, 2.957, 18.07], [3.758, 2.94, 19.749], [0.91, 4.775, 17.705], [2.491, 8.165, 21.754], [2.493, 1.164, 21.756], [3.863, 9.759, 19.469], [6.627, 2.907, 22.048], [7.153, 2.932, 17.67], [1.375, 9.915, 22.043], [7.807, 6.066, 16.259], [4.917, 1.196, 19.459], [10.505, 9.915, 23.517], [1.378, 2.913, 22.045], [2.816, 2.914, 23.574], [10.25, 6.91, 15.367], [1.276, 4.869, 14.453], [9.158, 6.464, 19.69], [6.317, 2.957, 19.814], [5.252, 9.91, 23.516], [9.215, 4.658, 23.145], [5.258, 2.91, 23.522], [5.26, 6.414, 23.521], [8.063, 9.91, 23.581], [2.492, 4.663, 21.758], [3.88, 6.687, 19.206], [10.306, 4.782, 19.424], [10.464, 4.659, 21.56], [2.496, 9.96, 18.0], [5.885, 8.034, 15.267], [9.624, 4.826, 15.68], [2.394, 2.754, 13.435], [0.324, 4.637, 12.149], [8.354, 0.883, 13.581], [1.718, 7.105, 14.56], [9.672, 1.021, 15.964], [8.755, 4.386, 18.22], [9.17, 9.829, 19.642], [5.307, 5.426, 15.694], [8.396, 8.758, 12.715], [10.49, 10.293, 12.201], [8.989, 8.106, 17.781], [8.357, 8.107, 15.52], [6.576, 2.0, 14.612], [7.944, 10.164, 16.322], [4.259, 9.803, 12.593], [8.242, 2.718, 15.928], [0.187, 2.686, 14.947]]}, "notes_on_the_results": {"known_limit": "Where our DFT code holds a lanthanide's 4f shell in the core, it uses pslibrary's PAW files with an added f projector. That projector was set by agreement with VASP, so a repeat in VASP isn't wholly independent. "}, "run_times": ["melt and quench of 2 cells with the learned potential PET-MAD, 64 runs (163 atoms): 3,008 to 5,317 s each on 4 vCPUs (AMD EPYC, Intel Xeon).", "r²SCAN relaxation in our DFT code, 128 runs (163 atoms): 132 to 800 s each on 16 vCPUs (AMD EPYC, Intel Xeon).", "HSE06 single point in our DFT code, 4 runs (163 atoms): 485 to 1,202 s each on 16 vCPUs (AMD EPYC, Intel Xeon)."]}